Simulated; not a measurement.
{"formula": "BaAg2GeS4", "space_group": "I-42m", "property": "Seebeck coefficient against doping and temperature", "of": {"carriers": "holes"}, "method": {"name": "Boltzmann equation at a constant relaxation time, on HSE06's bands with spin–orbit coupling, as our own script fitted them to its levels and r²SCAN's", "program": "The DFT code and BoltzTraP2 26.3.1"}, "notes": ["BoltzTraP2 interpolated the bands from 96 k-points that symmetry leaves distinct, and misses further points near the edges by about 1 meV.", "Each mass is that of one parabolic band with as many holes and the same conductivity or Seebeck coefficient.", "The values without an axis are for grains of all orientations side by side.", "While one sign of carrier conducts, the coefficient depends on how the relaxation time changes with energy, and not on its length. The second set of values has scattering in proportion to the density of states, which in doped crystals missed measurements by more, nearly always falling short, and sometimes had the wrong sign.", "Doping only moves the Fermi level in the static crystal's bands, which is crude at 10²¹ per cm³. Phonon drag and polarons are left out, and whether the crystal can be so doped or so heated isn't calculated.", "The remaining notes are on the crystal's structure and ground state.", "r²SCAN puts Cu's and Ag's filled d levels too high, so such a compound's gap is typically 0.6 to 1.1 eV too narrow, and can close."], "caution": "Some of these results are doubtful; see the notes after them.", "values": {"net_doping_per_cm3": [1e+18, 1e+19, 1e+20, 1e+21], "seebeck_coefficient_microvolt_per_K": {"300 K": [418, 226, 77, 40], "600 K": [511, 315, 140, 69], "900 K": [574, 377, 194, 93]}, "seebeck_coefficient_with_scattering_by_density_of_states_microvolt_per_K": {"300 K": [366, 179, 45, -35], "600 K": [455, 260, 89, -25], "900 K": [506, 309, 125, -9]}, "seebeck_coefficient_by_axis_microvolt_per_K": {"a": {"300 K": [418, 226, 77, 37], "600 K": [511, 315, 140, 65], "900 K": [573, 376, 193, 89]}, "c": {"300 K": [417, 226, 75, 49], "600 K": [510, 314, 139, 83], "900 K": [576, 379, 199, 107]}}, "conductivity_over_relaxation_time_1e18_per_ohm_m_s": {"300 K": [0.05, 0.5, 4.6, 31], "600 K": [0.047, 0.47, 4.4, 30], "900 K": [0.043, 0.43, 4.0, 28]}, "conductivity_over_relaxation_time_by_axis_1e18_per_ohm_m_s": {"a": {"300 K": [0.059, 0.58, 5.4, 35], "600 K": [0.055, 0.55, 5.1, 34], "900 K": [0.05, 0.5, 4.7, 32]}, "c": {"300 K": [0.034, 0.33, 3.1, 21], "600 K": [0.031, 0.31, 2.9, 21], "900 K": [0.029, 0.28, 2.7, 20]}}, "undoped_seebeck_coefficient_microvolt_per_K": {"900 K": -420}, "undoped_seebeck_coefficient_with_scattering_by_density_of_states_microvolt_per_K": {"900 K": -807}, "undoped_seebeck_coefficient_by_axis_microvolt_per_K": {"a": {"900 K": -410}, "c": {"900 K": -454}}, "undoped_conductivity_over_relaxation_time_1e18_per_ohm_m_s": {"900 K": 0.0001}, "undoped_conductivity_over_relaxation_time_by_axis_1e18_per_ohm_m_s": {"a": {"900 K": 0.00012}, "c": {"900 K": 7.3e-05}}, "undoped_carriers_of_each_sign_per_cm3": {"900 K": 710000000000000.0}, "fermi_level_below_the_valence_band_top_eV": {"300 K": [-0.06, 0.01, 0.13, 0.46], "600 K": [-0.18, -0.05, 0.11, 0.43], "900 K": [-0.32, -0.14, 0.07, 0.4]}, "conductivity_mass_in_electron_masses": {"300 K": [0.56, 0.56, 0.61, 0.92], "600 K": [0.6, 0.6, 0.64, 0.95], "900 K": [0.66, 0.66, 0.7, 1.0]}, "seebeck_mass_in_electron_masses": {"300 K": [0.56, 0.56, 0.57, 1.3], "600 K": [0.57, 0.57, 0.59, 1.2], "900 K": [0.62, 0.62, 0.66, 1.1]}, "highest_power_factor_over_relaxation_time_1e10_W_per_m_K2_s": {"300 K": 4.9, "600 K": 14, "900 K": 24}, "doping_at_that_power_factor_per_cm3": {"300 K": 1e+21, "600 K": 1e+21, "900 K": 1e+21}, "seebeck_coefficient_at_that_power_factor_microvolt_per_K": {"300 K": 40, "600 K": 69, "900 K": 93}, "with_a_coefficient_of_at_least_100_microvolt_per_K": {"highest_power_factor_over_relaxation_time_1e10_W_per_m_K2_s": {"300 K": 3.1, "600 K": 8.6, "900 K": 23}, "doping_at_that_power_factor_per_cm3": {"300 K": 3e+19, "600 K": 1e+20, "900 K": 8e+20}, "seebeck_coefficient_at_that_power_factor_microvolt_per_K": {"300 K": 136, "600 K": 130, "900 K": 100}}, "gap_of_these_bands_eV": 1.66}, "structure": {"cell": {"a": 6.827, "c": 8.137}, "sites": [["Ag", "4d", 0, 0.5, 0.25], ["Ba", "2a", 0, 0, 0], ["Ge", "2b", 0, 0, 0.5], ["S", "8i", 0.189, 0.189, 0.3447]], "relaxed_in": "r²SCAN", "starting_structure": "a measured one from the Crystallography Open Database"}, "ground_state": {"method": "r²SCAN", "program": "dft", "energy_above_hull_meV_per_atom": 0, "magnetic_order": "none"}, "notes_on_the_results": {"notes": ["The bands are r²SCAN's, corrected by a fit to HSE06's own levels at 42 k-points. Near the edges the fit misses a point that is left out of it by about 1 meV, on average.", "The bands have a gap of 1.66 eV, against a gap of 1.04 eV in r²SCAN with spin–orbit coupling.", "Within 0.3 eV of their top, the valence bands have maxima at the zone-boundary point k = (0, 0, 1) (one valley). Here k is in the reciprocal axes of the conventional cell. Valleys with a barrier of under 15 meV between them count as one.", "The undoped values hang on the gap, and the coefficient above all on the assumption that electrons and holes have the same relaxation time. At 900 K they hold only for a perfect crystal, since a real one's defects can outnumber so few carriers. At 900 K the coefficient can be tens of μV/K off, since the sums count no state over 18 kT from the Fermi level. At 300 and 600 K the gap is too wide for the sums to give them.", "The highest power factor is sought among the dopings of 10¹⁷ to 10²¹ per cm³ that give the coefficient the carriers' own sign, and leave the Fermi level within 0.5 eV of the gap. At 300, 600 and 900 K it is still rising at one of those limits. At 300, 600 and 900 K its coefficient is under 100 μV/K in size, so the carriers' own conduction of heat would leave a poor thermoelectric."], "on_the_method": {"known_error": "In our only tests with gaps over 1 eV in r²SCAN, on three oxides and TiCoSb, whose gaps reach 2.2 eV, it fell short of all 14 measured coefficients, typically by a third."}}, "run_times": {"this_property": ["r²SCAN+SOC single point with band energies, 3 runs (8 atoms, 75 k-points): from 14 s (bands at 27 k-points) to 23 s (bands at 60 k-points) on 16 vCPUs (AMD EPYC), summing to 54 s.", "r²SCAN+SOC single point with band energies, 3 runs (8 atoms, 75 k-points): from 13 s (bands at 4 k-points) to 23 s (bands at 6 k-points) on 4 vCPUs (AMD EPYC), summing to 56 s.", "Gaussian-process model of a hybrid's correction to the bands, 3 runs: 1 to 2 s each on 4 vCPUs (AMD EPYC), summing to 5 s.", "HSE06+SOC single point with band energies, 2 runs (8 atoms, 3×3×3 k-mesh, light settings): 1.9 min (bands at 16 k-points) and 2.7 min (bands at 20 k-points) on 16 vCPUs (AMD EPYC).", "BoltzTraP2, band interpolation and Boltzmann transport (8 atoms, 6 bands, 96 irreducible k-points): 5 s on 4 vCPUs (AMD EPYC).", "BoltzTraP2, band interpolation and search for valleys (8 atoms, 6 bands, 96 irreducible k-points): 9 s on 4 vCPUs (AMD EPYC).", "Together these used 93 vCPU-minutes."]}}